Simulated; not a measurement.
{"property": "XPS core-level shifts at a defect", "host": "bixbyite Y₂O₃", "formula": "Y2O3", "space_group": "Ia-3", "defect": "a vacancy of O next to an interstitial H", "symbol": "v_O–H_i(+1)", "charge": 1, "series": ["Core-level shifts of the host's atoms around an interstitial guest next to a vacancy of O in bixbyite Y₂O₃"], "method": "Every value is calculated by DFT, and not measured, in the plane-wave PAW program VASP 6.6.1. The cell has 160 sites, on a lattice from r²SCAN in our DFT code, with one mean-value k-point, a cutoff of 410 eV and the PAW files H, O and Y_sv. The start is the lowest state of this charge in an earlier search of many sites, shapes and spins, in r²SCAN and HSE06. Its relaxation is in the meta-GGA r²SCAN, as a closed shell. That state's bonds, charges and core levels are used to choose at most three atoms, within 5.5 Å of the defect. On that structure, r²SCAN, the screened hybrid HSE06 and the GGA PBEsol give each one's binding energy as the difference of two total energies (ΔSCF), without and with a whole core hole. Its electron leaves the cell, the valence electrons relax, and the atoms and the other core electrons are held. The hole has no spin, and there is no spin–orbit coupling. Such an energy holds a constant of the PAW file, so only its shift is given, from a reference in the same supercell. Our own code aligns each cell with the perfect one by its far atoms' core levels, and takes out the potential of a charged defect's images, as Kumagai and Oba's point charges (Phys. Rev. B 89, 195205) in the crystal's calculated static permittivity. Bader charges are from critic2, with the smooth valence density summed in the whole density's basins, so they can differ from all-electron ones. The warm-ups start from neutral atoms' density, which in a charged cell draws a harmless warning from VASP's mixer (BRMIX).", "definitions": "A positive shift is to a higher binding energy. It's that between two peaks of one sample, with one Fermi level, in the limit of few defects. A defect that moves the Fermi level also moves all the peaks together, which isn't counted. A charged defect's own potential is counted, with no screening by free carriers or by a nearby defect of the other sign. The initial-state part is from the Kohn–Sham core level in the ground state, and the screening part is the rest, which is negative where the electrons screen the hole better than at the reference. The final state is the one that an SCF with a closed shell reached, and there are no satellites, widths or intensities. Few atoms lie beside a dilute defect, so a shift doesn't show that its peak could be seen. A small v is a vacancy.", "lab_check": "This method missed its lab check, whose mark was a mean miss of 25%. On 36 shifts of a host's atom with one or two known bonds changed, r²SCAN's mean miss was 0.63 eV, or 56% of the measured shifts' mean size (59% in HSE06 and 52% in PBEsol). Of the 34 that were measured at 0.3 eV or more, it gave 33 the right sign and 1 almost no shift, but it gave the smaller shift of Si–H in silicon the wrong sign. All are lines of O, C, Si, Ge or As, so no metal's line was checked, and none was measured at a lone defect in a bulk crystal. They are of the same bond at a surface, at an interface or in a film, where its strain, screening and charge differ. Our shift was too large in 13 of the 14 where our defect was charged (mostly O–H), and too small in 15 of the 22 where it was neutral. On 6 shifts between two forms of a guest, mostly in heavily doped or implanted samples, r²SCAN's mean miss was 2.55 eV (89%), with every sign right. Most of that miss is from two shifts in SiO₂ between forms of opposite charge, which it made about 2.5 times too large.", "known_error": "In our tests in r²SCAN, a cell about twice as large moved 35 shifts at 16 charged defects by a mean 0.02 eV (1.5% of their mean size) and at most 0.08, and 12 shifts at 6 neutral ones by a mean 0.04 eV (6%) and at most 0.15, at a deep defect in silicon. A cutoff of 600 eV with harder PAW files for the light elements moved 20 shifts by a mean 0.01 eV (0.7%). Like atoms' core levels in the perfect cells differ by up to 0.04 eV, and mostly by under 0.01, so a shift of under 0.1 eV means little. Searching 61 defects again, with three times the random moves, found a lower state at 7 of their 183 stable charges (4%).", "notes": ["The H fills the vacancy, so this is simply H on that site.", "H has no core level."], "lines": [{"line": "Y 3d", "atom": "Y3", "which": "the Y whose bonds the defect changes most, or one of several such, which is on or near a site of its own, 2.4 Å from the nearest part of the defect", "neighbours_in_r²SCAN": "5 O at 2.19 to 2.30 Å and 1 H at 2.38 Å", "Bader_charge_in_r²SCAN_e": 2.17, "against": "the line of Y on the same kind of site in the perfect crystal", "shift_eV": {"r²SCAN": 0.43, "HSE06": 0.45, "PBEsol": 0.39}, "shift_from_the_mean_line_of_all_its_sites_eV": {"r²SCAN": 0.4, "HSE06": 0.42, "PBEsol": 0.37}, "agreement_between_methods": "The three methods agree on the sign. They span 0.06 eV, or 14% of their mean size.", "parts_in_r²SCAN_eV": {"initial_state": 0.48, "screening": -0.05}, "alignment_and_images_included_in_r²SCAN_eV": 0.21, "reference_sites_in_r²SCAN": [{"share": 0.25, "neighbours": "6 O at 2.28 Å", "Bader_charge_e": 2.21, "shift_from_the_mean_eV": 0.08}, {"is_this_atom's": true, "share": 0.75, "neighbours": "6 O at 2.25 to 2.33 Å", "Bader_charge_e": 2.2, "shift_from_the_mean_eV": -0.03}]}, {"line": "O 1s", "atom": "O17", "which": "of the O at and around the defect, the one with the largest initial-state shift, which is on or near a site of its own, 4.6 Å from the nearest part of the defect", "neighbours_in_r²SCAN": "4 Y at 2.18 to 2.35 Å", "Bader_charge_in_r²SCAN_e": -1.45, "against": "the line of O in the perfect crystal", "shift_eV": {"r²SCAN": 0.43, "HSE06": 0.44, "PBEsol": 0.42}, "agreement_between_methods": "The three methods agree on the sign. They span 0.02 eV, or 5% of their mean size.", "parts_in_r²SCAN_eV": {"initial_state": 0.41, "screening": 0.02}, "alignment_and_images_included_in_r²SCAN_eV": 0.2, "reference_sites_in_r²SCAN": [{"neighbours": "4 Y at 2.25 to 2.33 Å", "Bader_charge_e": -1.47}]}], "structure_in_r²SCAN": {"shape": "One H lies on a 4-fold site of O, with 4 Y at 2.34 to 2.45 Å.", "largest_force_eV_per_Å": 0.03, "triplet_above_the_closed_shell_at_this_structure_and_k_point_eV": 4.72, "nearest_and_most_shifted_atoms": {"columns": "atom, x, y and z (Å from the defect's middle), Bader charge (e), and initial-state shift (eV; O 1s and Y 3d) from its own site in the perfect crystal, or for one of the defect's own atoms from its reference", "rows": ["H1 -0.011 -0.007 0.005 -0.73 –", "Y2 -1.201 1.698 1.086 +2.16 +0.47", "Y3 -0.832 -1.443 -1.703 +2.17 +0.48", "Y4 1.592 -1.446 1.076 +2.18 +0.44", "Y5 1.565 1.323 -1.323 +2.17 +0.40", "O6 0.119 2.797 -0.454 -1.47 +0.41", "O7 0.461 -2.790 -0.355 -1.47 +0.39", "O8 0.441 0.099 -2.823 -1.47 +0.40", "O9 2.832 -0.324 -0.455 -1.47 +0.38", "O10 -2.266 0.013 2.045 -1.47 +0.38", "O11 -2.412 -2.411 -0.465 -1.47 +0.29", "O12 0.454 2.438 2.414 -1.47 +0.29", "O13 0.147 -2.409 2.519 -1.47 +0.30", "O14 2.536 0.108 2.411 -1.47 +0.30", "O15 -2.426 -0.336 -2.780 -1.46 +0.28", "O16 -2.765 2.447 -0.334 -1.46 +0.27", "O17 3.012 -2.758 2.088 -1.45 +0.41"]}, "primitive_cell_Å": ["5.3045 5.3045 5.3045", "5.3045 -5.3045 -5.3045", "-5.3045 5.3045 -5.3045"], "supercell_matrix": [[-1, 1, 0], [0, -1, 1], [1, 2, 1]], "nearest_image_Å": 15}, "run_times": ["r²SCAN relaxation in VASP, with core levels and a triplet's single point (160 atoms): 1,710 s on 16 vCPUs (AMD EPYC).", "r²SCAN relaxation of the perfect cell in VASP, with core levels and Bader charges (160 atoms): 566 s on 16 vCPUs (AMD EPYC).", "r²SCAN single point in VASP, and its Bader charges in critic2, 2 runs (160 atoms): 365 to 779 s each on 16 vCPUs (AMD EPYC).", "r²SCAN single points without a core hole and with each, in VASP, from a semilocal warm-up, 3 runs (160 atoms): 897 to 3,636 s each on 16 vCPUs (AMD EPYC).", "HSE06 single point without a core hole, in VASP, from a semilocal warm-up, 2 runs (160 atoms): 3,844 to 3,920 s each on 16 vCPUs (AMD EPYC).", "HSE06 single point with a core hole, in VASP, from a semilocal warm-up, 5 runs (160 atoms): 2,780 to 4,084 s each on 16 vCPUs (AMD EPYC, Intel Xeon).", "PBEsol single points without a core hole and with each, in VASP, from a semilocal warm-up, 3 runs (160 atoms): 494 to 1,552 s each on 16 vCPUs (AMD EPYC, Intel Xeon).", "PBEsol single point without a core hole, in VASP, from a semilocal warm-up (160 atoms): 256 s on 16 vCPUs (AMD EPYC)."]}